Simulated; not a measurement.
{"formula": "KSbSeS", "space_group": "P-1", "property": "relaxed structure and formation energy", "method": {"name": "r²SCAN+rVV10", "program": "dft", "known_error": "On compounds with a large volume per atom in our tests, it missed measured formation enthalpies by 0.06 eV per atom and volumes by 1.7% on average. Its competing phases and elements may have used any of our builds. Put on one zero, their energies agreed within 0.13 meV per atom in nine of ten, but about one magnetic run in fifty ended in another state."}, "notes": ["A learned potential took the relaxation's first steps, and DFT finished it. No distortion of lower symmetry was looked for, except any that an order of spins or orbitals brings, so the crystal may be unstable against one.", "The values with spin–orbit coupling rest on a further run, with no atom moved. All the others leave it out.", "The hull is built from a list of measured and predicted phases of these elements, in the same method. Most of those were relaxed by a learned potential and then loosely by DFT, which in a few left the potential's cell as it was.", "The formation energy is relative to bcc K, rhombohedral Sb, trigonal Se and orthorhombic S₈.", "Our list of phases has no other structure of this formula, so none was compared.", "The gap in r²SCAN+rVV10 is typically 20 to 30% too narrow, by our tests."], "values": {"formation_energy_eV_per_atom": -0.839, "energy_above_hull_meV_per_atom": 3, "cohesive_energy_eV_per_atom": 3.21, "band_gap_eV": 1.5, "gap_is_direct": false, "least_direct_gap_eV": 1.63, "density_g_per_cm3": 3.71, "volume_Å3_per_atom": 30.45, "magnetic_order": "none", "formation_energy_with_spin_orbit_eV_per_atom": -0.833, "band_gap_with_spin_orbit_eV": 1.47, "least_direct_gap_with_spin_orbit_eV": 1.55, "dimensions_of_bonding": 3, "is_polar": false, "nearest_neighbours_Å": {"Sb–S": 2.44, "Sb–Se": 2.59, "K–S": 3.18}, "neighbours": {"K": "3 S (1 at 3.18, 1 at 3.19 and 1 at 3.21 Å) and 3 Se (1 at 3.26, 1 at 3.27 and 1 at 3.33 Å)", "Sb": "2 S at 2.44 and 2.77 Å and 2 Se at 2.59 and 2.89 Å [SbS₂Se₂, all to one side, with angles of 85 to 174°]", "Se": "2 Sb at 2.59 and 2.89 Å (93° apart) and 3 K (1 at 3.26, 1 at 3.27 and 1 at 3.33 Å)", "S": "2 Sb at 2.44 and 2.77 Å (95° apart) and 3 K (1 at 3.18, 1 at 3.19 and 1 at 3.21 Å)"}, "shortest_distances_of_other_pairs_Å": {"Sb–Sb": 3.84}, "lowest_mixture_of_other_formulas": [{"formula": "KSbS2", "space_group": "C2/c", "share_of_atoms": 0.5, "formation_energy_eV_per_atom": -0.869, "structure_is_from": "the Materials Project"}, {"formula": "KSbSe2", "space_group": "P-1", "share_of_atoms": 0.5, "formation_energy_eV_per_atom": -0.814, "structure_is_from": "the Materials Project"}], "energy_above_that_mixture_meV_per_atom": 3}, "structure": {"cell": {"a": 6.284, "b": 6.502, "c": 7.036, "alpha": 113.87, "beta": 109.34, "gamma": 91.69}, "sites": [["K", "2i", 0.1473, 0.3618, 0.257], ["Sb", "2i", 0.4114, 0.0974, 0.7657], ["Se", "2i", 0.1994, 0.8737, 0.2813], ["S", "2i", 0.3668, 0.7281, 0.7743]], "relaxed_in": "r²SCAN+rVV10", "before_relaxation": {"source": "a calculated one, made by putting other elements into a structure from the Materials Project or the Crystallography Open Database and relaxing it with the learned potential PET-OMat", "space_group": "P-1", "cell": {"a": 6.4, "b": 6.806, "c": 7.152, "alpha": 112.06, "beta": 110.29, "gamma": 93.31}, "sites": [["K", "2i", 0.1472, 0.3589, 0.2632], ["Sb", "2i", 0.4097, 0.082, 0.7573], ["Se", "2i", 0.1995, 0.8683, 0.2793], ["S", "2i", 0.3749, 0.7327, 0.7813]]}}, "notes_on_the_results": {"notes": ["Through its 2 Se and 2 S, Sb shares edges with 2 Sb. That count leaves out K.", "No moments survive from a start with parallel spins.", "The band gap is indirect, from the zone-boundary point k = (0.5, −0.5, 0) to a point near k = (0.48, 0.47, −0.66). The least direct gap lies at a point near k = (0.48, −0.52, 0.16). Here k is in the reciprocal axes of the conventional cell."]}, "run_times": {"relaxation_and_ground_state": ["The learned potential PET-MAD, first guess at the structure, which DFT may not use (8 atoms): 14 s on 4 vCPUs (Intel Xeon).", "r²SCAN+rVV10 single point, 3 runs (8 atoms): from 7 s (36 k-points) to 27 s (180 k-points) on 4 vCPUs, summing to 44 s.", "r²SCAN+rVV10 relaxation (8 atoms, 48 k-points, 10 steps): 17 s on 4 vCPUs (AMD EPYC).", "r²SCAN+rVV10 single point with band energies, 4 runs (8 atoms, 45 k-points): from 7 s (bands at 15 k-points) to 17 s (bands at 155 k-points) on 4 vCPUs, summing to 44 s.", "r²SCAN+rVV10+SOC single point with band energies (8 atoms, 36 k-points, bands at 16 k-points): 13 s on 4 vCPUs (AMD EPYC 9R45).", "Together these used 8.8 vCPU-minutes."]}}